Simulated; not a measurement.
{"formula": "La3ScO6", "space_group": "R-3", "property": "surface energy and band edges", "of": {"face": "(1 0 -1 1)", "terminations": ["O, with La at 0.34 Å beneath it as cut", "LaO2, with Sc at 0.48 Å beneath it as cut"]}, "method": {"name": "r²SCAN on a slab", "program": "dft"}, "notes": ["The cut breaks 12.5 La–O (2.38 to 2.50 Å) and 2.1 Sc–O (2.18 Å) bonds per nm², for the two new faces together.", "The slab's two sides differ, so its energy and stress are their means, and any pair of numbers is in the order of the terminations.", "The slab is bare and stoichiometric. A learned potential (PET-OMat) chose its cut.", "The remaining notes are on the crystal's structure and ground state.", "The gap in r²SCAN is typically 20 to 30% too narrow, by our tests."], "caution": "Some of these results are doubtful; see the notes after them.", "values": {"mean_surface_energy_J_per_m2": null, "ionisation_energy_eV": null, "electron_affinity_eV": null}, "structure": {"cell": {"a": 10.007, "c": 11.429}, "sites": [["La", "18f", 0.0406, 0.2668, 0.2045], ["Sc", "3a", 0, 0, 0], ["Sc", "3b", 0, 0, 0.5], ["O", "18f", 0.0272, 0.1815, 0.8865], ["O", "18f", 0.0308, 0.2025, 0.4056]], "relaxed_in": "r²SCAN", "starting_structure": "a calculated one from the Materials Project", "slab": {"atoms": 60, "thickness_A": 20.7, "surface_cell": {"a": 6.92, "b": 6.92, "gamma": 92.6}}}, "ground_state": {"method": "r²SCAN", "program": "dft", "energy_above_hull_meV_per_atom": 44, "magnetic_order": "none"}, "notes_on_the_results": {"notes": ["As cut, the slab has an electric field inside, from a polar cut or from charge that passes between its sides, and it wasn't relaxed. Another termination of this face needn't have one. Such a field tilts a slab's levels, and makes its energy depend on its thickness. So its figures are unreliable, and none is given as a value.", "The remaining notes are on the crystal's structure and ground state.", "Learned potentials relaxed some other structures of this formula and put them higher, and DFT didn't calculate them, so one may still be lower."], "on_the_method": {"known_error": "None applies, since it gives no value."}}, "run_times": {"this_property": ["The learned potential PET-OMat, first guess at the structure, which DFT may not use (20 atoms): 9 s on 4 vCPUs (AMD EPYC).", "The learned potential PET-OMat, screening and relaxations of candidate slabs, 5 runs: from 2.3 min (at most 128 atoms, 1 face) to 8.6 min (at most 128 atoms, 14 faces) on 16 vCPUs (AMD EPYC), summing to 25 min.", "r²SCAN relaxation in a fixed cell (100 atoms, 3 k-points, cell with vacuum, 7 steps): 54 s on 16 vCPUs (AMD EPYC).", "r²SCAN single point (100 atoms, 3 k-points, cell with vacuum): 28 s on 16 vCPUs (AMD EPYC).", "r²SCAN single point (20 atoms, 36 k-points): 12 s on 4 vCPUs (AMD EPYC 9R45).", "r²SCAN relaxation in a fixed cell, 5 runs (cell with vacuum): from 31 s (60 atoms, 6 k-points, 7 steps) to 2.1 min (160 atoms, 3 k-points, 7 steps) on 16 vCPUs, summing to 5.5 min.", "r²SCAN single point, 16 runs: from 16 s (60 atoms, 4 k-points, cell with vacuum) to 5.4 min (80 atoms, 48 k-points, cell with vacuum) on 16 vCPUs (AMD EPYC), summing to 21 min.", "r²SCAN single point, 3 runs (20 atoms): from 15 s to 19 s (both of those: 36 k-points) on 4 vCPUs (AMD EPYC), summing to 52 s.", "r²SCAN single point with band energies, 3 runs (cell with vacuum): from 71 s (80 atoms, 9 k-points, bands at 17 k-points) to 3.0 min (160 atoms, 3 k-points, bands at 11 k-points) on 16 vCPUs (AMD EPYC), summing to 6.0 min.", "r²SCAN single point with band energies (20 atoms, 3×3×3 k-mesh, bands at 1 k-point): 9 s on 4 vCPUs (AMD EPYC).", "HSE06 single point with band energies (20 atoms, 3×3×3 k-mesh, bands at 2 k-points): 73 s on 16 vCPUs (Intel Xeon).", "HSE06 single point, 3 runs (cell with vacuum): from 80 s (60 atoms, 4 k-points) to 2.9 min (100 atoms, 2 k-points) on 16 vCPUs (AMD EPYC), summing to 6.0 min.", "Together these used 18 vCPU-hours.", "These runs were for 6 cuts of its faces together."]}}